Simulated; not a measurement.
{"series": "HfO2 with 1 X on cation sites and 1 anion vacancy, in a cell of 32 formula units, as a (001) film at +1% strain", "what_changes": "the element X", "about": "These values are gathered from the members' own records, and the series may have further members that aren't given here. A pair of members is compared in the methods that have both. The methods disagree on it if two put it in opposite orders, each by more than any stated margin, and it's otherwise too close to tell if one is within that margin. Signs are counted likewise. A percentage is null where the mean size is within the margin. Agreement between methods doesn't show that they're right.", "quantities": [{"quantity": "the monoclinic (P2₁/c) phase's energy over that of the polar phase in the film's named orientation, in meV per formula unit", "methods_and_checks": ["DFT, from structures that the learned potential PET-MAD proposed. Each semilocal functional has its own relaxations, and any other method is a single point on those of r²SCAN+rVV10. A film is a bulk cell, strained from its own composition's stress-free polar phase. This phase takes its lowest orientation on that plane in r²SCAN+rVV10, while the polar one that it's set against isn't turned. The other methods mostly keep that orientation, which needn't be their lowest. The nearest checks against measurements follow, for r²SCAN+rVV10. The tetragonal phase's energy over the monoclinic's at 0 K, against the heats of that change in hot HfO2 and ZrO2: 28% too high on 2 values (mark 30%); the change is 98% off. This missed our marks. Whether the dopants with which one lab found a high remanent polarisation (Y, La, Sr, Ba, Nd, Sm and Er) favour polar over monoclinic HfO2, at 6.25%, more than those with a low one (Al, Ga, In, Mg, Co and Ni): 42 of 42 pairs go the right way. This met our marks. The order within either group wasn't tested. Which way HfO2's phases move with more Y, Sr, Ba, Mg or Ce, against experiment: 5 of 6 go the right way. This met our marks. The wrong one is Mg's."], "members": [{"member": "Sr", "r²SCAN+rVV10": -29.7, "r²SCAN": -42.9, "PBEsol": -45.4, "HSE06": -48.6}, {"member": "Mg", "r²SCAN+rVV10": -43.1, "r²SCAN": -55.9, "PBEsol": -57.7, "LDA": -49.1, "HSE06": -61.2}, {"member": "Ca", "r²SCAN": -49.9, "PBEsol": -52.2, "LDA": -43.2, "HSE06": -55.6}, {"member": "Ba", "r²SCAN+rVV10": -27.7, "r²SCAN": -40.1, "PBEsol": -42.6, "LDA": -33.8, "HSE06": -45.0}]}, {"quantity": "the tetragonal (P4₂/nmc) phase's energy over that of the polar phase in the film's named orientation, in meV per formula unit", "methods_and_checks": ["DFT, from structures that the learned potential PET-MAD proposed. Each semilocal functional has its own relaxations, and any other method is a single point on those of r²SCAN+rVV10. A film is a bulk cell, strained from its own composition's stress-free polar phase. This phase takes its lowest orientation on that plane in r²SCAN+rVV10, while the polar one that it's set against isn't turned. The other methods mostly keep that orientation, which needn't be their lowest. The nearest checks against measurements follow, for r²SCAN+rVV10. The tetragonal phase's energy over the monoclinic's at 0 K, against the heats of that change in hot HfO2 and ZrO2: 28% too high on 2 values (mark 30%); the change is 98% off. This missed our marks. Whether the dopants with which one lab found a high remanent polarisation (Y, La, Sr, Ba, Nd, Sm and Er) favour polar over monoclinic HfO2, at 6.25%, more than those with a low one (Al, Ga, In, Mg, Co and Ni): 42 of 42 pairs go the right way. This met our marks. The order within either group wasn't tested. Which way HfO2's phases move with more Y, Sr, Ba, Mg or Ce, against experiment: 5 of 6 go the right way. This met our marks. The wrong one is Mg's."], "members": [{"member": "Sr", "note": "No value, as the tetragonal phase relaxed to a structure nearer to the polar phase."}, {"member": "Mg", "note": "Its own record lists a doubt. The cell that is listed as tetragonal is so only on average. It has distorted with the cell's own period, and only 15% of the Hf and Zr that could have eight bonds keep them. An undistorted tetragonal phase would lie higher.", "r²SCAN+rVV10": 61.5, "r²SCAN": 59.8, "PBEsol": 56.4, "LDA": 56.9, "HSE06": 57.7}, {"member": "Ca", "note": "No value, as the tetragonal phase distorted past our own limits for counting it as that phase."}, {"member": "Ba", "note": "Its own record lists a doubt. The cell that is listed as tetragonal is so only on average. It has distorted with the cell's own period, and only 37% of the Hf and Zr that could have eight bonds keep them. An undistorted tetragonal phase would lie higher. In r²SCAN, the tetragonal phase distorted past our own limits for counting it as that phase.", "r²SCAN+rVV10": 79.6, "PBEsol": 71.1, "LDA": 71.2, "HSE06": 72.4}], "agreement": {"margin": 2.0, "all methods": {"on_each_member's_sign": {"agree": 2, "disagree": 0}, "on_each_pair's_order": {"agree": 1, "disagree": 0}}, "PBEsol against r²SCAN+rVV10": {"on_each_member's_sign": {"agree": 2, "disagree": 0}, "on_each_pair's_order": {"agree": 1, "disagree": 0}, "mean_difference": -6.8, "mean_absolute_difference_as_percent_of_the_mean_size": 9.6, "mean_absolute_difference_in_changes_between_members_as_percent_of_their_mean_size": 18.8}, "LDA against r²SCAN+rVV10": {"on_each_member's_sign": {"agree": 2, "disagree": 0}, "on_each_pair's_order": {"agree": 1, "disagree": 0}, "mean_difference": -6.5, "mean_absolute_difference_as_percent_of_the_mean_size": 9.2, "mean_absolute_difference_in_changes_between_members_as_percent_of_their_mean_size": 21.0}, "HSE06 against r²SCAN+rVV10": {"on_each_member's_sign": {"agree": 2, "disagree": 0}, "on_each_pair's_order": {"agree": 1, "disagree": 0}, "mean_difference": -5.5, "mean_absolute_difference_as_percent_of_the_mean_size": 7.8, "mean_absolute_difference_in_changes_between_members_as_percent_of_their_mean_size": 18.8}}}, {"quantity": "the best-oriented polar phase's energy over that of the polar phase in the film's named orientation, in meV per formula unit", "methods_and_checks": ["DFT, from structures that the learned potential PET-MAD proposed. Each semilocal functional has its own relaxations, and any other method is a single point on those of r²SCAN+rVV10. A film is a bulk cell, strained from its own composition's stress-free polar phase. This phase takes its lowest orientation on that plane in r²SCAN+rVV10, while the polar one that it's set against isn't turned. The other methods mostly keep that orientation, which needn't be their lowest. The nearest checks against measurements follow, for r²SCAN+rVV10. The tetragonal phase's energy over the monoclinic's at 0 K, against the heats of that change in hot HfO2 and ZrO2: 28% too high on 2 values (mark 30%); the change is 98% off. This missed our marks. Whether the dopants with which one lab found a high remanent polarisation (Y, La, Sr, Ba, Nd, Sm and Er) favour polar over monoclinic HfO2, at 6.25%, more than those with a low one (Al, Ga, In, Mg, Co and Ni): 42 of 42 pairs go the right way. This met our marks. The order within either group wasn't tested. Which way HfO2's phases move with more Y, Sr, Ba, Mg or Ce, against experiment: 5 of 6 go the right way. This met our marks. The wrong one is Mg's."], "members": [{"member": "Sr", "r²SCAN+rVV10": -5.8, "r²SCAN": -5.7, "PBEsol": -5.4, "LDA": -5.6, "HSE06": -2.3}, {"member": "Mg", "r²SCAN+rVV10": -5.9, "r²SCAN": -5.8, "PBEsol": -5.5, "LDA": -5.6, "HSE06": -2.8}, {"member": "Ca", "r²SCAN+rVV10": -5.9, "r²SCAN": -5.8, "PBEsol": -5.5, "LDA": -5.6, "HSE06": -2.6}, {"member": "Ba", "r²SCAN+rVV10": -5.8, "r²SCAN": -5.6, "PBEsol": -5.5, "LDA": -5.7, "HSE06": -1.6}], "agreement": {"margin": 2.0, "all methods": {"on_each_member's_sign": {"agree": 3, "disagree": 0, "too_close_to_tell": 1}, "on_each_pair's_order": {"agree": 0, "disagree": 0, "too_close_to_tell": 6}}, "r²SCAN against r²SCAN+rVV10": {"on_each_member's_sign": {"agree": 4, "disagree": 0}, "on_each_pair's_order": {"agree": 0, "disagree": 0, "too_close_to_tell": 6}, "mean_difference": 0.125, "mean_absolute_difference_as_percent_of_the_mean_size": 2.1, "mean_absolute_difference_in_changes_between_members_as_percent_of_their_mean_size": null}, "PBEsol against r²SCAN+rVV10": {"on_each_member's_sign": {"agree": 4, "disagree": 0}, "on_each_pair's_order": {"agree": 0, "disagree": 0, "too_close_to_tell": 6}, "mean_difference": 0.375, "mean_absolute_difference_as_percent_of_the_mean_size": 6.4, "mean_absolute_difference_in_changes_between_members_as_percent_of_their_mean_size": null}, "LDA against r²SCAN+rVV10": {"on_each_member's_sign": {"agree": 4, "disagree": 0}, "on_each_pair's_order": {"agree": 0, "disagree": 0, "too_close_to_tell": 6}, "mean_difference": 0.225, "mean_absolute_difference_as_percent_of_the_mean_size": 3.8, "mean_absolute_difference_in_changes_between_members_as_percent_of_their_mean_size": null}, "HSE06 against r²SCAN+rVV10": {"on_each_member's_sign": {"agree": 3, "disagree": 0, "too_close_to_tell": 1}, "on_each_pair's_order": {"agree": 0, "disagree": 0, "too_close_to_tell": 6}, "mean_difference": 3.52, "mean_absolute_difference_as_percent_of_the_mean_size": 60.3, "mean_absolute_difference_in_changes_between_members_as_percent_of_their_mean_size": null}}}, {"quantity": "the polar phase's gap, in eV", "methods_and_checks": ["DFT, from structures that the learned potential PET-MAD proposed. Each semilocal functional has its own relaxations, and any other method is a single point on those of r²SCAN+rVV10. A film is a bulk cell, strained from its own composition's stress-free polar phase. The gap counts a defect's level. The nearest checks against measurements follow. The HSE06 gap, against a film of Hf0.5Zr0.5O2: 6% too high on 1 value (mark 10%). This met our marks."], "members": [{"member": "Sr", "r²SCAN+rVV10": 4.1, "r²SCAN": 4.17, "PBEsol": 3.64, "LDA": 3.59, "HSE06": 5.23}, {"member": "Mg", "r²SCAN+rVV10": 4.17, "r²SCAN": 4.27, "PBEsol": 3.76, "LDA": 3.71, "HSE06": 5.35}, {"member": "Ca", "r²SCAN+rVV10": 4.02, "r²SCAN": 4.11, "PBEsol": 3.63, "LDA": 3.57, "HSE06": 5.19}, {"member": "Ba", "r²SCAN+rVV10": 4.42, "r²SCAN": 4.44, "PBEsol": 3.87, "LDA": 3.85, "HSE06": 5.5}], "agreement": {"margin": 0.03, "all methods": {"on_each_member's_sign": {"agree": 4, "disagree": 0}, "on_each_pair's_order": {"agree": 5, "disagree": 0, "too_close_to_tell": 1}}, "r²SCAN against r²SCAN+rVV10": {"on_each_member's_sign": {"agree": 4, "disagree": 0}, "on_each_pair's_order": {"agree": 6, "disagree": 0}, "mean_difference": 0.07, "mean_absolute_difference_as_percent_of_the_mean_size": 1.7, "mean_absolute_difference_in_changes_between_members_as_percent_of_their_mean_size": 20.5}, "PBEsol against r²SCAN+rVV10": {"on_each_member's_sign": {"agree": 4, "disagree": 0}, "on_each_pair's_order": {"agree": 5, "disagree": 0, "too_close_to_tell": 1}, "mean_difference": -0.452, "mean_absolute_difference_as_percent_of_the_mean_size": 10.8, "mean_absolute_difference_in_changes_between_members_as_percent_of_their_mean_size": 41.7}, "LDA against r²SCAN+rVV10": {"on_each_member's_sign": {"agree": 4, "disagree": 0}, "on_each_pair's_order": {"agree": 5, "disagree": 0, "too_close_to_tell": 1}, "mean_difference": -0.497, "mean_absolute_difference_as_percent_of_the_mean_size": 11.9, "mean_absolute_difference_in_changes_between_members_as_percent_of_their_mean_size": 32.3}, "HSE06 against r²SCAN+rVV10": {"on_each_member's_sign": {"agree": 4, "disagree": 0}, "on_each_pair's_order": {"agree": 6, "disagree": 0}, "mean_difference": 1.14, "mean_absolute_difference_as_percent_of_the_mean_size": 27.3, "mean_absolute_difference_in_changes_between_members_as_percent_of_their_mean_size": 26.8}}}, {"quantity": "the barrier to uniform reversal by the tetragonal structure, in meV per formula unit", "methods_and_checks": ["DFT, from structures that the learned potential PET-MAD proposed. Each semilocal functional has its own relaxations, and any other method is a single point on those of r²SCAN+rVV10. A film is a bulk cell, strained from its own composition's stress-free polar phase. A barrier is its top over the starting state, so it leaves out the larger climb from any lower structure on the way. Barriers have no measured values. The nearest checks against measurements follow, for r²SCAN+rVV10. The steepest slope of a uniform reversal's energy against its polarisation, on the route where it's least, against the coercive fields along c of (111) HfO2 films with Ce, Y or Zr: 7.7 times as large on 5 values (mark 50%). This missed our marks. Films switch by nuclei and moving walls."], "members": [{"member": "Sr", "note": "Its own record lists a doubt. In r²SCAN the band by the tetragonal structure settled on another way than in r²SCAN+rVV10, so its top (71.4 meV per formula unit) isn't counted as this route's barrier. In PBEsol the band by the tetragonal structure settled on another way than in r²SCAN+rVV10, so its top (70.2 meV per formula unit) isn't counted as this route's barrier.", "r²SCAN+rVV10": 77.2, "LDA": 72.6, "HSE06": 73.5}, {"member": "Mg", "r²SCAN+rVV10": 67.5, "r²SCAN": 65.9, "PBEsol": 65.5, "LDA": 64.6, "HSE06": 63.4}, {"member": "Ca", "r²SCAN+rVV10": 70.3, "r²SCAN": 67.5, "PBEsol": 65.5, "LDA": 67.0, "HSE06": 66.9}, {"member": "Ba", "note": "Its own record lists a doubt. In r²SCAN the band by the tetragonal structure settled on another way than in r²SCAN+rVV10, so its top (71.6 meV per formula unit) isn't counted as this route's barrier. In PBEsol the band by the tetragonal structure settled on another way than in r²SCAN+rVV10, so its top (71.2 meV per formula unit) isn't counted as this route's barrier.", "r²SCAN+rVV10": 80.4, "LDA": 77.8, "HSE06": 70.0}], "agreement": {"margin": 2.0, "all methods": {"on_each_member's_sign": {"agree": 4, "disagree": 0}, "on_each_pair's_order": {"agree": 4, "disagree": 1, "too_close_to_tell": 1}}, "LDA against r²SCAN+rVV10": {"on_each_member's_sign": {"agree": 4, "disagree": 0}, "on_each_pair's_order": {"agree": 6, "disagree": 0}, "mean_difference": -3.35, "mean_absolute_difference_as_percent_of_the_mean_size": 4.5, "mean_absolute_difference_in_changes_between_members_as_percent_of_their_mean_size": 14.0}, "HSE06 against r²SCAN+rVV10": {"on_each_member's_sign": {"agree": 4, "disagree": 0}, "on_each_pair's_order": {"agree": 5, "disagree": 1}, "mean_difference": -5.4, "mean_absolute_difference_as_percent_of_the_mean_size": 7.3, "mean_absolute_difference_in_changes_between_members_as_percent_of_their_mean_size": 46.9}, "r²SCAN against r²SCAN+rVV10": {"on_each_member's_sign": {"agree": 2, "disagree": 0}, "on_each_pair's_order": {"agree": 0, "disagree": 0, "too_close_to_tell": 1}, "mean_difference": -2.2, "mean_absolute_difference_as_percent_of_the_mean_size": 3.2, "mean_absolute_difference_in_changes_between_members_as_percent_of_their_mean_size": 42.9}, "PBEsol against r²SCAN+rVV10": {"on_each_member's_sign": {"agree": 2, "disagree": 0}, "on_each_pair's_order": {"agree": 0, "disagree": 0, "too_close_to_tell": 1}, "mean_difference": -3.4, "mean_absolute_difference_as_percent_of_the_mean_size": 4.9, "mean_absolute_difference_in_changes_between_members_as_percent_of_their_mean_size": 100.0}}}, {"quantity": "the barrier to uniform reversal across the cation planes, in meV per formula unit", "methods_and_checks": ["DFT, from structures that the learned potential PET-MAD proposed. Each semilocal functional has its own relaxations, and any other method is a single point on those of r²SCAN+rVV10. A film is a bulk cell, strained from its own composition's stress-free polar phase. A barrier is its top over the starting state, so it leaves out the larger climb from any lower structure on the way. Barriers have no measured values. The nearest checks against measurements follow, for r²SCAN+rVV10. The steepest slope of a uniform reversal's energy against its polarisation, on the route where it's least, against the coercive fields along c of (111) HfO2 films with Ce, Y or Zr: 7.7 times as large on 5 values (mark 50%). This missed our marks. Films switch by nuclei and moving walls."], "members": [{"member": "Sr", "r²SCAN+rVV10": 164.2, "r²SCAN": 178.7, "PBEsol": 165.6, "LDA": 159.2, "HSE06": 195.7}, {"member": "Mg", "r²SCAN+rVV10": 162.9, "r²SCAN": 177.2, "PBEsol": 163.7, "LDA": 157.5, "HSE06": 192.8}, {"member": "Ca", "r²SCAN+rVV10": 167.5, "r²SCAN": 182.4, "PBEsol": 168.7, "LDA": 162.5, "HSE06": 199.4}, {"member": "Ba", "r²SCAN+rVV10": 162.3, "r²SCAN": 176.8, "PBEsol": 162.4, "LDA": 156.5, "HSE06": 192.0}], "agreement": {"margin": 2.0, "all methods": {"on_each_member's_sign": {"agree": 4, "disagree": 0}, "on_each_pair's_order": {"agree": 3, "disagree": 0, "too_close_to_tell": 3}}, "r²SCAN against r²SCAN+rVV10": {"on_each_member's_sign": {"agree": 4, "disagree": 0}, "on_each_pair's_order": {"agree": 3, "disagree": 0, "too_close_to_tell": 3}, "mean_difference": 14.5, "mean_absolute_difference_as_percent_of_the_mean_size": 8.9, "mean_absolute_difference_in_changes_between_members_as_percent_of_their_mean_size": 10.7}, "PBEsol against r²SCAN+rVV10": {"on_each_member's_sign": {"agree": 4, "disagree": 0}, "on_each_pair's_order": {"agree": 3, "disagree": 0, "too_close_to_tell": 3}, "mean_difference": 0.875, "mean_absolute_difference_as_percent_of_the_mean_size": 0.5, "mean_absolute_difference_in_changes_between_members_as_percent_of_their_mean_size": 25.4}, "LDA against r²SCAN+rVV10": {"on_each_member's_sign": {"agree": 4, "disagree": 0}, "on_each_pair's_order": {"agree": 3, "disagree": 0, "too_close_to_tell": 3}, "mean_difference": -5.3, "mean_absolute_difference_as_percent_of_the_mean_size": 3.2, "mean_absolute_difference_in_changes_between_members_as_percent_of_their_mean_size": 16.6}, "HSE06 against r²SCAN+rVV10": {"on_each_member's_sign": {"agree": 4, "disagree": 0}, "on_each_pair's_order": {"agree": 3, "disagree": 0, "too_close_to_tell": 3}, "mean_difference": 30.8, "mean_absolute_difference_as_percent_of_the_mean_size": 18.7, "mean_absolute_difference_in_changes_between_members_as_percent_of_their_mean_size": 48.5}}}, {"quantity": "the barrier on the lowest free path found, in meV per formula unit", "methods_and_checks": ["DFT, from structures that the learned potential PET-MAD proposed. Each semilocal functional has its own relaxations, and any other method is a single point on those of r²SCAN+rVV10. A film is a bulk cell, strained from its own composition's stress-free polar phase. A barrier is its top over the starting state, so it leaves out the larger climb from any lower structure on the way. On a free path the rows of atoms needn't reverse in step, so its barrier depends on the cell's size. The main method is r²SCAN+rVV10. The other methods have only the saddle that is highest in the main one. Barriers have no measured values. The nearest checks against measurements follow, for r²SCAN+rVV10. The steepest slope of a uniform reversal's energy against its polarisation, on the route where it's least, against the coercive fields along c of (111) HfO2 films with Ce, Y or Zr: 7.7 times as large on 5 values (mark 50%). This missed our marks. Films switch by nuclei and moving walls."], "members": [{"member": "Sr", "note": "Its own record lists a doubt. On the free path HSE06 has only a point at the r²SCAN+rVV10 top, and is much lower there. Its own top may lie elsewhere on that path and be higher.", "r²SCAN+rVV10": 32.8, "r²SCAN": 20.8, "PBEsol": 22.6, "LDA": 33.7, "HSE06": 19.9}, {"member": "Mg", "note": "Its own record lists a doubt. In PET-MAD the free path passes through a structure 56 meV per formula unit below both polar states. The barrier that is given counts from the start, and the climb out of that structure is larger.", "r²SCAN+rVV10": 34.4, "r²SCAN": 34.7, "PBEsol": 31.5, "LDA": 33.2}, {"member": "Ca", "note": "Its own record lists a doubt. In PET-MAD the free path passes through a structure 40 meV per formula unit below both polar states. The barrier that is given counts from the start, and the climb out of that structure is larger. On the free path HSE06 has only a point at the r²SCAN+rVV10 top, and is much lower there. Its own top may lie elsewhere on that path and be higher.", "r²SCAN+rVV10": 32.2, "r²SCAN": 20.1, "PBEsol": 22.6, "LDA": 34.1, "HSE06": 19.5}, {"member": "Ba", "note": "Its own record lists a doubt. In PET-MAD the free path passes through a structure 39 meV per formula unit below both polar states. The barrier that is given counts from the start, and the climb out of that structure is larger.", "r²SCAN+rVV10": 33.1, "PBEsol": 30.7, "LDA": 31.8}]}, {"quantity": "the polarisation that reverses by the tetragonal structure, in μC/cm²", "methods_and_checks": ["DFT, from structures that the learned potential PET-MAD proposed. Each semilocal functional has its own relaxations, and any other method is a single point on those of r²SCAN+rVV10. A film is a bulk cell, strained from its own composition's stress-free polar phase. The nearest checks against measurements follow, for r²SCAN+rVV10. The polarisation by the tetragonal route, against spontaneous ones inferred from Y-doped HfO2 films: 12% off on 3 values (mark 20%). This met our marks. That polarisation, against √3 times the remanent one of (111) HfO2 films with Ce, Y or Zr: 2.1 times as large on 5 values (mark 20%); the changes are 46% off; 2 of 2 go the right way. This missed our marks. A remanent value counts only the part of a film that is polar and switches."], "members": [{"member": "Sr", "r²SCAN+rVV10": 46.0, "r²SCAN": 43.9, "PBEsol": 46.5, "LDA": 49.3}, {"member": "Mg", "r²SCAN+rVV10": 46.9, "r²SCAN": 44.9, "PBEsol": 47.4, "LDA": 50.1}, {"member": "Ca", "r²SCAN+rVV10": 46.3, "r²SCAN": 44.4, "PBEsol": 46.9, "LDA": 49.6}, {"member": "Ba", "r²SCAN+rVV10": 45.3, "r²SCAN": 43.1, "PBEsol": 45.9, "LDA": 48.7}], "agreement": {"margin": 0.3, "all methods": {"on_each_member's_sign": {"agree": 4, "disagree": 0}, "on_each_pair's_order": {"agree": 5, "disagree": 0, "too_close_to_tell": 1}}, "r²SCAN against r²SCAN+rVV10": {"on_each_member's_sign": {"agree": 4, "disagree": 0}, "on_each_pair's_order": {"agree": 5, "disagree": 0, "too_close_to_tell": 1}, "mean_difference": -2.05, "mean_absolute_difference_as_percent_of_the_mean_size": 4.4, "mean_absolute_difference_in_changes_between_members_as_percent_of_their_mean_size": 19.6}, "PBEsol against r²SCAN+rVV10": {"on_each_member's_sign": {"agree": 4, "disagree": 0}, "on_each_pair's_order": {"agree": 5, "disagree": 0, "too_close_to_tell": 1}, "mean_difference": 0.55, "mean_absolute_difference_as_percent_of_the_mean_size": 1.2, "mean_absolute_difference_in_changes_between_members_as_percent_of_their_mean_size": 7.8}, "LDA against r²SCAN+rVV10": {"on_each_member's_sign": {"agree": 4, "disagree": 0}, "on_each_pair's_order": {"agree": 5, "disagree": 0, "too_close_to_tell": 1}, "mean_difference": 3.3, "mean_absolute_difference_as_percent_of_the_mean_size": 7.2, "mean_absolute_difference_in_changes_between_members_as_percent_of_their_mean_size": 11.8}}}, {"quantity": "the polarisation that reverses across the cation planes, in μC/cm²", "methods_and_checks": ["DFT, from structures that the learned potential PET-MAD proposed. Each semilocal functional has its own relaxations, and any other method is a single point on those of r²SCAN+rVV10. A film is a bulk cell, strained from its own composition's stress-free polar phase. The nearest checks against measurements follow, for r²SCAN+rVV10. The polarisation by the tetragonal route, against spontaneous ones inferred from Y-doped HfO2 films: 12% off on 3 values (mark 20%). This met our marks. That polarisation, against √3 times the remanent one of (111) HfO2 films with Ce, Y or Zr: 2.1 times as large on 5 values (mark 20%); the changes are 46% off; 2 of 2 go the right way. This missed our marks. A remanent value counts only the part of a film that is polar and switches."], "members": [{"member": "Sr", "r²SCAN+rVV10": 67.0, "r²SCAN": 68.6, "PBEsol": 66.7, "LDA": 65.8}, {"member": "Mg", "r²SCAN+rVV10": 67.9, "r²SCAN": 69.4, "PBEsol": 67.4, "LDA": 66.7}, {"member": "Ca", "r²SCAN+rVV10": 67.5, "r²SCAN": 68.9, "PBEsol": 67.1, "LDA": 66.4}, {"member": "Ba", "r²SCAN+rVV10": 66.2, "r²SCAN": 68.0, "PBEsol": 66.1, "LDA": 65.2}], "agreement": {"margin": 0.3, "all methods": {"on_each_member's_sign": {"agree": 4, "disagree": 0}, "on_each_pair's_order": {"agree": 4, "disagree": 0, "too_close_to_tell": 2}}, "r²SCAN against r²SCAN+rVV10": {"on_each_member's_sign": {"agree": 4, "disagree": 0}, "on_each_pair's_order": {"agree": 5, "disagree": 0, "too_close_to_tell": 1}, "mean_difference": 1.57, "mean_absolute_difference_as_percent_of_the_mean_size": 2.3, "mean_absolute_difference_in_changes_between_members_as_percent_of_their_mean_size": 23.2}, "PBEsol against r²SCAN+rVV10": {"on_each_member's_sign": {"agree": 4, "disagree": 0}, "on_each_pair's_order": {"agree": 5, "disagree": 0, "too_close_to_tell": 1}, "mean_difference": -0.325, "mean_absolute_difference_as_percent_of_the_mean_size": 0.5, "mean_absolute_difference_in_changes_between_members_as_percent_of_their_mean_size": 23.2}, "LDA against r²SCAN+rVV10": {"on_each_member's_sign": {"agree": 4, "disagree": 0}, "on_each_pair's_order": {"agree": 5, "disagree": 0, "too_close_to_tell": 1}, "mean_difference": -1.12, "mean_absolute_difference_as_percent_of_the_mean_size": 1.7, "mean_absolute_difference_in_changes_between_members_as_percent_of_their_mean_size": 12.5}}}]}